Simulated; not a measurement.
{"molecule": "GaClI2", "what": "The cross section and rate for the ionisation of chlorodiiodogallium by electrons, with its polarisability, in the gas", "formula": "ClGaI2", "about": "Each species is calculated as one molecule in vacuum, in its lowest form found. Molecules are chosen to fill series, and some have never been made.", "series": ["The ions of MClI2, in the gas", "The ions of GaI2X, in the gas", "The ions of GaClX2, in the gas", "The ions of GaCl₃₋ₙIₙ, in the gas", "The ions of GaClIₙ, in the gas"], "method": {"structure": "The lowest form found of the neutral, a singlet, from starts that the learned potential OrbMol-v2 proposed. It was relaxed in ωB97X-D3(BJ), in PySCF.", "cross_section": "The binary-encounter-Bethe (BEB) model of Kim and Rudd (Phys. Rev. A 50, 3954), a formula with no fitted constant, on the binding and kinetic energies of Hartree–Fock orbitals from PySCF 2.15.1. Those are in def2-TZVP. The level with the largest share (92%) of the orbital that ωB97X-D3(BJ)'s ion lacks is moved to ωB97M-V's vertical ionisation energy, as is any that lies above that, and the others keep Hartree–Fock's energies, which are often too deep. The rates depend strongly on those levels, so they're rougher than the peak. It's the total over all the ions that a collision gives, but leaves out excitation followed by autoionisation. Orbitals of like energies are listed together. Atoms beyond Ne have that basis uncontracted, and SBKJC core potentials, after Huo and Kim (Chem. Phys. Lett. 319, 576). Ionisation from those cores is left out.", "on_G₀W₀'s_levels": "The same sum, on ωB97X-D3(BJ)'s orbitals in that basis, with their binding energies from PySCF's G₀W₀ (density-fitted, by analytic continuation), and with no level moved. Each estimates a band of the photoelectron spectrum, without spin–orbit coupling, though beyond about 20 eV a real band often breaks up into satellites. Levels that DFT puts deeper than 40 eV only keep DFT's energies, and are marked so. A level's make-up is Löwdin's, in the free atoms' orbitals.", "dipole_and_polarisability": "ωB97M-V without its VV10 term, in PySCF, with all electrons in x2c-TZVPPall and diffuse functions. The polarisability is the electronic part alone, from the dipole in small static fields."}, "checks_against_measurements": ["On 13 measured peak cross sections of main-group molecules (etchants, CO2 and halides of Si, Ga, Ge and Sn), BEB on Hartree–Fock's levels is off by a mean of 1.54 Å² (20.6%), and it misses the limits that were set beforehand (20% in values, 50% in their differences, and 85% of those with the right sign). Its mean signed error is -9.8%, and its largest is 3.71 Å². Its differences between related molecules are 38% off, and 10 of the 11 that are clearly not zero have the right sign. On those 13, BEB on G₀W₀'s levels is off by 22.7%, and misses the limits too. On 7 more (alcohols, oxides of nitrogen and C2H2), which are too few to judge, the two are off by 12.5% and 20.6%, or 16.1% and 19.5% with a rough value for SiMe4.", "The rates, and the cross sections away from the peak, aren't checked.", "On 240 measured photoelectron bands up to 20 eV, of 50 small closed-shell molecules with no metal (matched in order), G₀W₀ is off by a mean of 0.24 eV (1.6%) and at most 1.0 eV, which passes the limit of 3% that was set beforehand. On 58 measured first bands of closed shells, many with heavy atoms, G₀W₀ is off by a mean of 0.15 eV (1.3%) and at most 0.5 eV, which passes the limit of 3% that was set beforehand. Radicals' aren't checked.", "On 16 measured polarisabilities (of hydrides, halides, three metallocenes and OsO4), ωB97M-V is off by a mean of 0.31 Å³ (3.6%), which passes the limit of 6% that was set beforehand, as do its trends. It had no case like this one, so this counts as unchecked."], "vertical_ionisation_energy_eV": {"ωB97M-V": 9.89, "PBE0-D3(BJ)": 9.58, "r²SCAN-D4": 9.42, "B2GP-PLYP-D3(BJ)": 9.83, "CCSD(T)": 9.85}, "Hartree–Fock_orbitals_[binding_eV,kinetic_eV,electrons]": [[10.5, 14.5, 2, "moved to the ionisation energy"], [10.7, 14.0, 2], [10.9, 15.7, 2], [11.1, 13.6, 2], [11.7, 20.9, 2], [13.3, 21.7, 4], [13.4, 20.5, 2], [16.3, 20.5, 2], [24.8, 13.2, 4], [29.5, 28.1, 2], [34.5, 348.5, 10], [125.6, 166.7, 6], [181.6, 88.6, 2]], "BEB_cross_section_Å²": {"10 eV": 0.0206, "12 eV": 0.979, "15 eV": 3.65, "20 eV": 7.71, "30 eV": 12.3, "50 eV": 15.2, "70 eV": 15.3, "100 eV": 14.3, "200 eV": 10.8, "500 eV": 6.19, "1000 eV": 3.76}, "its_peak": {"eV": 60, "Å²": 15.4}, "BEB_rate_coefficient_for_Maxwellian_electrons_m³_per_s": {"kT = 2 eV": {"value": 5.5e-16, "with_the_methods'_highest_and_lowest_ionisation_energies": [5.5e-16, 6.2e-16]}, "kT = 3 eV": {"value": 4.4e-15, "with_the_methods'_highest_and_lowest_ionisation_energies": [4.4e-15, 4.8e-15]}, "kT = 5 eV": {"value": 2.7e-14, "with_the_methods'_highest_and_lowest_ionisation_energies": [2.7e-14, 2.8e-14]}, "kT = 10 eV": {"value": 1.3e-13, "with_the_methods'_highest_and_lowest_ionisation_energies": [1.3e-13, 1.3e-13]}}, "on_G₀W₀'s_levels": {"G₀W₀_levels_[binding_eV,kinetic_eV,electrons,make-up]": [[10.1, 15.0, 2, "98% I 5p"], [10.3, 14.7, 2, "99% I 5p"], [10.5, 17.4, 2, "91% I 5p"], [10.7, 15.0, 2, "82% I 5p"], [11.2, 24.0, 2, "52% I 5p, 42% Cl 3p"], [12.3, 22.3, 2, "84% Cl 3p"], [12.6, 19.3, 2, "53% Cl 3p, 30% I 5p"], [12.7, 22.4, 2, "42% Cl 3p, 38% I 5p"], [15.4, 20.8, 2, "32% Cl 3p, 29% Ga 4s"], [21.4, 18.4, 2, "82% I 5s"], [21.8, 18.9, 2, "79% I 5s"], [25.0, 80.0, 2, "68% Cl 3s"], [28.0, 289.7, 2, "83% Ga 3d"], [28.0, 349.3, 8, "99% Ga 3d"], [107.4, 165.6, 6, "100% Ga 3p", "DFT's"], [158.3, 87.9, 2, "100% Ga 3s", "DFT's"]], "BEB_cross_section_Å²": {"12 eV": 1.2, "15 eV": 4.21, "20 eV": 8.47, "30 eV": 13.4, "50 eV": 16.4, "70 eV": 16.5, "100 eV": 15.3, "200 eV": 11.6, "500 eV": 6.7, "1000 eV": 4.08}, "its_peak": {"eV": 60, "Å²": 16.6}, "BEB_rate_coefficient_for_Maxwellian_electrons_m³_per_s": {"kT = 2 eV": 6.4e-16, "kT = 3 eV": 5.1e-15, "kT = 5 eV": 3e-14, "kT = 10 eV": 1.4e-13}, "agreement": "Its first level, at 10.12 eV, is within 1% of ωB97M-V's vertical ionisation energy without its spin–orbit shift. Its peak is 8% above that on Hartree–Fock's levels, and its rate at kT = 3 eV is 14% above theirs."}, "in_ωB97M-V": {"dipole_moment_D": 0.88, "mean_polarisability_Å³": 16.8}, "atoms_in_ωB97X-D3(BJ)_Å": "Ga 0.000 0.000 0.000; Cl -2.023 -0.636 -0.032; I 1.232 -0.094 2.097; I 1.016 0.808 -2.059", "run_times": ["ωB97X-D3(BJ) relaxations of a neutral species, with its vibrations, and its single points in four functionals and with spin–orbit coupling, and its ions at that structure, its Hartree–Fock orbitals and its dipole in small fields, in PySCF (4 atoms): 361 s on 8 vCPUs (AMD EPYC).", "ωB97X-D3(BJ) single points of a neutral and its cation, with the neutral's Hartree–Fock orbitals and G0W0 levels, in PySCF (4 atoms): 105 s on 4 vCPUs (AMD EPYC)."]}